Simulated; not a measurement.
{"formula": "SrGa4", "space_group": "I4/mmm", "property": "surface energy and work function", "of": {"face": "(1 0 1)", "termination": "half a plane of Sr, with Ga at 1.02 Å beneath it as cut"}, "method": {"name": "r²SCAN on a slab", "program": "dft", "known_error": "In our r²SCAN tests, work functions were 0.2 eV too low on average and up to 0.7 (37 faces of 16 crystals), and five elements' mean surface energies within 21% of measurement; compounds' are untested."}, "notes": ["The surface stress is rough: in our test on one face of a metal, it went from 0.8 to 1.9 N/m with the mesh and the thickness.", "The cut leaves half of one plane on each side, and a face that ends in a whole plane can have very different values.", "The cut breaks 31.2 Sr–Ga (3.38 to 3.47 Å) and 15.6 Ga–Ga (2.63 to 3.13 Å) bonds per nm², for the two new faces together.", "The slab is bare and stoichiometric. A learned potential (PET-OMat) chose its cut and starting positions, from which r²SCAN relaxed it. A reconstruction may have been missed, and no other thickness was tried."], "structure": {"cell": {"a": 4.432, "c": 10.676}, "sites": [["Sr", "2a", 0, 0, 0], ["Ga", "4d", 0, 0.5, 0.25], ["Ga", "4e", 0, 0, 0.3823]], "relaxed_in": "r²SCAN", "starting_structure": "a measured one from the Crystallography Open Database", "slab": {"atoms": 40, "thickness_A": 16.4, "surface_cell": {"a": 4.43, "b": 11.56, "gamma": 90.0}}}, "values": {"surface_energy_J_per_m2": 0.81, "work_function_eV": 2.99, "tensile_surface_stress_averaged_over_directions_N_per_m": 0.9, "outer_atoms_move_out_from_slab_middle_A": {"Sr": -0.32}}, "ground_state": {"method": "r²SCAN", "program": "dft", "energy_above_hull_meV_per_atom": 0, "magnetic_order": "none"}, "notes_on_the_results": {"notes": ["Another cut of this face gives 0.87 J/m², as the mean of its two sides."]}, "run_times": {"this_property": ["The learned potential PET-OMat, first guess at the structure, which DFT may not use (5 atoms): 9 s on 4 vCPUs (AMD EPYC).", "The learned potential PET-OMat, screening and relaxations of candidate slabs, 3 runs (at most 112 atoms): from 36 s (1 face) to 2.8 min (12 faces) on 16 vCPUs, summing to 4.1 min.", "r²SCAN relaxation in a fixed cell, 5 runs (cell with vacuum): from 34 s (30 atoms, 45 k-points, 5 steps) to 60 s (40 atoms, 36 k-points, 5 steps) on 16 vCPUs (AMD EPYC), summing to 3.8 min.", "r²SCAN single point, 7 runs: from 17 s (10 atoms, 1,183 k-points) to 64 s (40 atoms, 65 k-points, cell with vacuum) on 16 vCPUs (AMD EPYC), summing to 4.9 min.", "r²SCAN single point, 3 runs (5 atoms): from 15 s (13×13×13 k-mesh) to 46 s (1,944 k-points) on 4 vCPUs (AMD EPYC), summing to 1.7 min.", "Together these used 3.5 vCPU-hours.", "These runs were for 5 cuts of its faces together."]}}